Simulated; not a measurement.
{"material": "amorphous Ta₅₆Ti₃₇Nb₇ oxide", "nominal_atomic_percent": {"Nb": 2.11, "O": 69.83, "Ta": 16.89, "Ti": 11.16}, "how_its_cells_were_made": "The learned potential PET-MAD-S 1.6 cooled 6 melts of about 98 atoms (starting temperature 3600 to 4500 K) at 79 to 99 K/ps, with its pressure corrected to DFT's, to 45% of their starting temperature, and then to 300 K in a few ps. VASP, in r²SCAN+rVV10 without spin, then relaxed each glass's atoms and volume at 0 K. Springs kept the hot anions from pairing. So fast a quench leaves more disorder than a real glass has, and the composition may really crystallise or unmix.", "cell": "Number 2 of 6. One cell's values scatter about the glass's.", "atoms_in_the_cell": {"Nb": 2, "O": 72, "Ta": 18, "Ti": 11}, "structure": {"method": "A learned potential's quench, last relaxed in r²SCAN+rVV10 by our DFT code.", "cubic_cell_side_angstrom": 11.072, "positions_angstrom": {"Nb": [[5.86, 3.88, 8.86], [6.33, 2.15, 0.65]], "O": [[7.66, 5.81, 3.54], [5.59, 1.12, 4.79], [4.06, 4.8, 8.91], [3.84, 6.46, 5.44], [7.14, 5.23, 8.42], [4.98, 7.0, 7.85], [6.81, 10.86, 7.88], [7.54, 9.71, 10.42], [2.11, 9.44, 8.48], [1.59, 4.09, 4.23], [3.9, 9.02, 6.5], [0.43, 6.29, 5.0], [8.0, 1.42, 0.84], [2.41, 6.89, 7.77], [10.02, 10.46, 7.84], [0.54, 2.54, 6.62], [7.58, 2.76, 5.28], [6.26, 8.11, 5.94], [10.95, 8.05, 8.23], [3.53, 0.94, 8.37], [1.55, 5.42, 9.87], [4.02, 5.36, 2.9], [8.76, 7.94, 0.96], [2.35, 4.2, 6.69], [0.24, 1.22, 9.96], [0.42, 7.58, 10.92], [5.59, 4.11, 4.3], [1.08, 0.55, 7.81], [5.31, 4.49, 6.84], [2.16, 2.85, 8.85], [9.9, 3.77, 5.23], [2.62, 8.22, 4.02], [7.33, 9.39, 3.62], [9.88, 2.89, 0.22], [0.71, 8.98, 5.65], [7.32, 3.31, 10.16], [8.15, 8.45, 8.0], [10.16, 10.02, 10.55], [4.61, 10.08, 4.02], [3.35, 7.69, 10.13], [4.93, 3.41, 10.56], [0.4, 0.85, 1.3], [6.31, 6.41, 1.19], [9.7, 5.68, 9.91], [6.32, 3.71, 1.78], [1.26, 3.59, 1.71], [8.03, 0.7, 3.72], [2.62, 1.34, 3.26], [9.34, 8.17, 4.4], [5.87, 2.3, 7.82], [2.95, 5.26, 0.7], [3.8, 2.34, 5.77], [5.7, 7.28, 3.7], [9.19, 1.43, 6.69], [10.08, 10.99, 4.8], [2.73, 2.35, 0.1], [10.59, 2.09, 3.51], [5.66, 0.92, 10.35], [4.7, 9.64, 9.23], [2.43, 0.36, 5.85], [5.46, 9.08, 0.88], [8.93, 0.94, 9.45], [11.05, 5.35, 7.45], [7.98, 6.39, 6.18], [9.37, 10.53, 1.71], [10.96, 8.93, 2.69], [5.68, 0.91, 2.04], [2.73, 8.39, 1.27], [1.23, 6.5, 2.47], [6.7, 7.32, 9.71], [9.94, 3.25, 8.61], [2.84, 10.78, 10.87]], "Ta": [[0.8, 7.87, 4.08], [2.39, 2.03, 7.07], [5.78, 2.96, 5.68], [9.23, 1.86, 4.87], [0.61, 9.58, 7.42], [2.2, 4.94, 2.64], [6.9, 7.04, 7.68], [0.42, 4.47, 5.79], [4.4, 8.23, 4.85], [9.83, 0.86, 0.27], [9.23, 9.98, 3.53], [8.26, 10.19, 8.82], [3.59, 5.59, 7.09], [7.58, 7.36, 4.62], [0.15, 6.31, 9.03], [5.94, 5.33, 2.73], [6.91, 8.0, 0.28], [10.43, 1.48, 8.12]], "Ti": [[6.26, 11.07, 3.47], [3.82, 9.26, 0.06], [3.62, 8.41, 8.22], [1.02, 1.98, 2.54], [9.12, 3.89, 10.06], [3.61, 0.69, 4.6], [10.33, 8.8, 0.78], [5.24, 0.31, 8.76], [3.01, 3.98, 10.33], [2.17, 6.98, 0.3], [2.15, 1.14, 9.98]]}}, "density": {"method": "The volume that VASP's r²SCAN+rVV10 gave after the learned potential's quench.", "known_error": "It was 4% from the measured density (root mean square) in 45 oxide glasses and dense films.", "g_per_cm3": 6.27}, "thermal_conductivity": {"method": "Calculated by the harmonic theory of Allen and Feldman, in r²SCAN+rVV10 without spin, by our plane-wave PAW DFT code. That relaxed the cell's atoms again at its volume, to 0.003 eV/Å, and found its force constants by perturbation theory, at 500 eV and Γ. They were interpolated to 4×4×4 wavevectors, with the long-ranged forces of the Born charges. A mode's diffusivity sums its couplings to the others by the heat flux, and we gave that sum's delta function a Gaussian's standard deviation of 1.1 meV, which is four spacings of the lower half of the modes. The modes have Bose–Einstein statistics, and the structure is frozen at every temperature. Anharmonicity, the long free paths of sound waves, any electrons' heat and a film's interfaces are left out.", "known_error": "It usually reads low, and it failed its check on films. For about 55 bulk oxide glasses at room temperature, it gave a median 0.8 of the measured value, and 0.65 to 1.1 for eight in ten. About a quarter of those were measured as diffusivities, which we multiplied by our own heat capacities. For 19 oxide and nitride films the median was 0.8 too, but that range was 0.5 to 1.6, and it predicted the changes between one laboratory's films no better than assuming none. In–Zn and In–Ga–Zn oxides read 0.45 to 0.75, and no oxide of Hf or Zr could be checked. Other temperatures are nearly unchecked, and the cold values can be much lower still, as Si₃N₄'s was at 100 K.", "at_300_k_w_per_m_k": 0.779, "along_x_y_and_z_at_300_k_w_per_m_k": [0.721, 0.853, 0.764], "by_temperature_w_per_m_k": {"100 K": 0.386, "150 K": 0.537, "200 K": 0.645, "250 K": 0.723, "300 K": 0.779, "400 K": 0.852, "500 K": 0.894, "600 K": 0.92}}, "dielectric_response": {"method": "Perturbation theory in r²SCAN+rVV10 by our DFT code, on a shifted 2×2×2 mesh, with the ions' part from the harmonic modes at Γ. One soft mode can dominate that part in a cell.", "known_error": "These weren't themselves checked against measurements. In 356 oxide cells both constants were a median 2% above those of a method in VASP, whose static constant erred by about 25% against measured oxides. That one was 1.6 to 1.8 times too high for five of nine films with much La or Zr, and only 0.4 to 0.6 of the four highest measured constants, those of Nb₂O₅, SrTa₂O₆, LaLuO₃ and a bismuth borate.", "electronic_dielectric_constant": 4.64, "static_dielectric_constant": 20.3, "mean_born_charges_e": {"Nb": 6.22, "O": -2.51, "Ta": 6.35, "Ti": 4.91}}, "run_times": ["r²SCAN+rVV10 relaxation, perturbation theory with a field and Allen–Feldman sums in our DFT code (103 atoms): 627 s on 16 vCPUs (AMD EPYC)."]}